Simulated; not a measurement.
{"formula": "LaTiO3", "space_group": "Pm-3m", "property": "surface energy and work function", "of": {"face": "(3 1 0)", "terminations": ["La (out of LaTiO), with 2 O at 0.62 Å beneath it as cut", "TiO (out of LaTiO), with 2 O at 0.62 Å beneath it as cut"]}, "method": {"name": "r²SCAN on a slab", "program": "dft", "known_error": "In our r²SCAN tests, work functions were 0.2 eV too low on average and up to 0.7 (37 faces of 16 crystals), and five elements' mean surface energies within 21% of measurement; compounds' are untested."}, "notes": ["The surface stress is rough: in our test on one face of a metal, it went from 0.8 to 1.9 N/m with the mesh and the thickness.", "The cut shares one plane's atoms unevenly between the two sides, and a face that ends in a whole plane can have very different values.", "The cut breaks 28.6 La–O (2.78 Å) and 8.2 Ti–O (1.97 Å) bonds per nm², for the two new faces together.", "The slab's two sides differ, so its energy and stress are their means, and any pair of numbers is in the order of the terminations.", "The slab's atoms weren't shaken in DFT, so any distortion that orders the orbitals at the face may have been missed. In our tests with a U on six faces whose ions have a choice of orbitals, shaking lowered two surface energies, by 12 and 23%.", "The slab is bare and stoichiometric. A learned potential (PET-OMat) chose its cut and starting positions, from which r²SCAN relaxed it, with its middle held. A reconstruction may have been missed, and no other thickness was tried.", "The remaining notes are on the crystal's structure and ground state.", "A real form can lie above another if it is made at high pressure or temperature. DFT can also misrank two forms, as r²SCAN puts rutile above anatase, and hcp Co above bcc."], "caution": "Some of these results are doubtful; see the notes after them.", "structure": {"cell": {"a": 3.933}, "sites": [["La", "1a", 0, 0, 0], ["Ti", "1b", 0.5, 0.5, 0.5], ["O", "3c", 0, 0.5, 0.5]], "relaxed_in": "r²SCAN", "starting_structure": "a calculated one from the Materials Project", "slab": {"atoms": 45, "thickness_A": 11.2, "surface_cell": {"a": 3.93, "b": 12.44, "gamma": 90.0}}}, "values": {"mean_surface_energy_J_per_m2": 1.34, "work_function_eV": [2.48, 2.11], "mean_tensile_surface_stress_averaged_over_directions_N_per_m": 1.7, "outer_atoms_move_out_from_slab_middle_A": [{"La": -0.28}, {"Ti": -0.09, "O": 0.13}]}, "ground_state": {"method": "r²SCAN", "program": "dft", "energy_above_hull_meV_per_atom": 42, "magnetic_order": "none"}, "notes_on_the_results": {"notes": ["Relaxed in a learned potential, the crystal itself gains a little by distorting, which may have lowered this surface energy by up to 0.09 J/m².", "In r²SCAN+U (U = 1.4 eV on Ti) the crystal is a metal. Here it's relaxed and cut without the U, which our slabs keep only for closed shells, or for magnets with a clear gap. The slab's d or f electrons may still have settled in other orbitals than the crystal's, which isn't checked directly.", "Another cut of this face gives 1.36 J/m², as the mean of its two sides.", "Another cut of this face, which the learned potential puts about as low or lower, wasn't calculated to the end or failed a check.", "The remaining notes are on the crystal's structure and ground state.", "The crystal lies 42 meV per atom above another structure of this formula, a measured one (COD 1532652) in space group Pnma."]}, "run_times": {"this_property": ["The learned potential PET-OMat, first guess at the structure, which DFT may not use (5 atoms): 9 s on 4 vCPUs (Intel Xeon).", "The learned potential PET-OMat, screening and relaxations of candidate slabs, 4 runs (at most 112 atoms): from 70 s (1 face) to 4.2 min (7 faces) on 16 vCPUs, summing to 8.9 min.", "r²SCAN relaxation in a fixed cell, 7 runs (cell with vacuum): from 94 s (30 atoms, 50 k-points, 9 steps) to 3.2 min (35 atoms, 42 k-points, 14 steps) on 16 vCPUs (AMD EPYC), summing to 15 min.", "r²SCAN single point, 9 runs: from 46 s (10 atoms, 1,855 k-points) to 2.0 min (90 atoms, 35 k-points, cell with vacuum) on 16 vCPUs (AMD EPYC), summing to 12 min.", "r²SCAN single point, 3 runs (5 atoms): from 31 s (3,710 k-points) to 45 s (3,280 k-points) on 4 vCPUs (AMD EPYC), summing to 1.9 min.", "Together these used 9.8 vCPU-hours.", "These runs were for 7 cuts of its faces together."]}}